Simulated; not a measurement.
{"formula": "CsBF4", "space_group": "Pnma", "property": "elastic stiffness", "method": {"name": "r²SCAN, from the stresses under strains of about 1% with the atoms relaxed, at 0 K", "program": "dft", "known_error": "In our tests of r²SCAN on semiconductors and insulators without moments, the bulk modulus was typically 6% from the measured one (167 crystals), and the shear modulus 4%, mostly too high (57)."}, "notes": ["The constants are the independent ones, in Voigt's notation, with x along a and y in the plane of a and b.", "The first three moduli are a polycrystal's, as Hill's means of Reuss's and Voigt's bounds, and they give the sound speeds and the Debye temperature. The hydrostatic bulk modulus is a single crystal's, in the limit of zero pressure. The minimum conductivity is Cahill's estimate of what vibrations alone would carry in the same solid fully disordered, at high temperature, and isn't the crystal's.", "An elastically stable crystal can still have unstable vibrations.", "The remaining notes are on the crystal's structure and ground state.", "The gap of a halide in r²SCAN is typically 25 to 35% too narrow, by our tests."], "caution": "The crystal's structure or ground state is in some doubt; see the notes after the results.", "structure": {"cell": {"a": 9.73, "b": 5.702, "c": 7.653}, "sites": [["Cs", "4c", 0.1967, 0.25, 0.1559], ["B", "4c", 0.0406, 0.25, 0.7047], ["F", "4c", 0.1237, 0.25, 0.556], ["F", "4c", 0.4013, 0.25, 0.8405], ["F", "8d", 0.0693, 0.0494, 0.806]], "relaxed_in": "r²SCAN", "starting_structure": "a measured one from the Crystallography Open Database"}, "values": {"bulk_modulus_GPa": 16.4, "shear_modulus_GPa": 6.5, "young_modulus_GPa": 17.2, "poisson_ratio": 0.33, "elastically_stable": true, "elastic_constants_GPa": {"C11": 28.7, "C12": 15.5, "C13": 11.2, "C22": 22.0, "C23": 8.5, "C33": 28.8, "C44": 3.9, "C55": 6.8, "C66": 9.2}, "density_g_per_cm3": 3.44, "hydrostatic_bulk_modulus_GPa": 16.1, "bulk_modulus_bounds_GPa": [16.1, 16.7], "shear_modulus_bounds_GPa": [6.0, 6.9], "universal_anisotropy_index": 0.77, "bulk_over_shear_modulus": 2.53, "young_moduli_along_x_y_z_GPa": [16.7, 13.4, 24.0], "linear_compressibilities_along_x_y_z_per_TPa": [10.2, 29.8, 22.0], "longitudinal_sound_speed_km_per_s": 2.7, "transverse_sound_speed_km_per_s": 1.37, "mean_sound_speed_km_per_s": 1.54, "debye_temperature_K": 176, "minimum_lattice_thermal_conductivity_W_per_m_K": 0.45}, "measured": ["Measured: density 3.305 g/cm³ (barite type)."], "ground_state": {"method": "r²SCAN", "program": "dft", "energy_above_hull_meV_per_atom": 0, "magnetic_order": "none"}, "notes_on_the_results": {"notes": ["The remaining notes are on the crystal's structure and ground state.", "Learned potentials relaxed some other structures of this formula and put them higher, and DFT didn't calculate them, so one may still be lower."]}, "run_times": {"this_property": ["r²SCAN relaxation in a fixed cell for the elastic constants, 7 runs (24 atoms, 54 k-points): from 10 s (1 step) to 26 s (6 steps) on 16 vCPUs (AMD EPYC), summing to 2.5 min."]}}